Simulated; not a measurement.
{"formula": "Mn2CuAl3", "space_group": "P4/mmm", "property": "electric field gradients and quadrupole couplings", "method": {"name": "r²SCAN", "program": "dft", "known_error": "In our tests on 74 crystals, none a known magnet or with a U, 83 quadrupole couplings lay typically 10% from the measured ones, but small ones can be far off, and in four salts with nearly degenerate d orbitals Fe's Mössbauer splittings were mostly 1.6 to 3 times too large."}, "notes": ["The gradients are for atoms at rest. Vzz is the tensor's principal value of largest size. A coupling is the size of eQVzz/h, for the isotope's tabulated quadrupole moment Q (Stone, IAEA, INDC(NDS)-0833, 2021). A site's number counts its element's sites in the structure's order.", "The gradients are those of the magnetic state, whose order, uneven filling of the orbitals or slight distortion can give a site a gradient or an asymmetry that the structure's symmetry forbids. Where it makes a site's atoms differ, the largest is given. An NQR line leaves out the hyperfine field of that order, which would split it.", "The remaining notes are on the crystal's structure and ground state.", "r²SCAN can give a metal moments that are too large, or that the real one lacks, and can choose the wrong order.", "r²SCAN's large moments on Mn made several metals' volumes over 5% too large in our tests."], "caution": "Some of these results are doubtful; see the notes after them.", "structure": {"cell": {"a": 2.795, "c": 10.367}, "sites": [["Mn", "2g", 0, 0, 0.3284], ["Cu", "1a", 0, 0, 0], ["Al", "1d", 0.5, 0.5, 0.5], ["Al", "2h", 0.5, 0.5, 0.1598]], "relaxed_in": "r²SCAN", "starting_structure": "a guess, made by putting other elements into another crystal's structure, and relaxing or resizing it with learned potentials"}, "values": {"sites": {"Mn": {"Vzz_1e21_V_per_m2": 4.71, "asymmetry": 0.0, "isotope": "55Mn", "quadrupole_coupling_size_MHz": 37.6, "highest_NQR_line_MHz": 11.3}, "Cu": {"Vzz_1e21_V_per_m2": 0.97, "asymmetry": 0.0, "Vzz_axis": "along c", "isotope": "63Cu", "quadrupole_coupling_size_MHz": 5.14, "highest_NQR_line_MHz": 2.57}, "Al1": {"Vzz_1e21_V_per_m2": -0.48, "asymmetry": 0.0, "isotope": "27Al", "quadrupole_coupling_size_MHz": 1.71, "highest_NQR_line_MHz": 0.513}, "Al2": {"Vzz_1e21_V_per_m2": -0.15, "asymmetry": 0.0, "isotope": "27Al", "quadrupole_coupling_size_MHz": 0.527, "highest_NQR_line_MHz": 0.158}}}, "ground_state": {"method": "r²SCAN", "program": "dft", "energy_above_hull_meV_per_atom": 2, "magnetic_order": "antiferromagnetic"}, "notes_on_the_results": {"notes": ["By Löwdin's projections, Cu's d orbitals hold 9.71 electrons, and dxy + dx²−y² − (dxz + dyz)/2 − dz² is +0.01, with z along the axis of Vzz. These counts move charge from anions to cations, so they compare only between sites with like neighbours, and to about 0.03 electron. A positive imbalance makes Vzz more positive, but uneven p orbitals, which aren't counted, often outweigh it.", "At Mn, Al1 and Al2, a coarser mesh of k-points may change the gradient by up to a quarter, or by 0.04 × 10²¹ V/m² where it is small."]}, "run_times": {"this_property": ["r²SCAN single point with electric field gradients, 2 runs (6 atoms, spin-polarised): 39 s (2,312 k-points) and 66 s (4,840 k-points) on 16 vCPUs (AMD EPYC).", "r²SCAN single point (6 atoms, 1,176 k-points, spin-polarised): 47 s on 4 vCPUs (AMD EPYC).", "Together these used 31 vCPU-minutes."]}}